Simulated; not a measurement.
{"formula": "Hf3ZnIn2", "space_group": "P4/mmm", "property": "orbital make-up of the electronic states", "method": {"name": "r²SCAN, with Löwdin's projections of the states", "program": "our DFT code", "known_error": "In our tests on 61 crystals, our DFT code and VASP agreed within 0.05 eV on a centre and 1 point on a share nine times in ten, but another choice of orbitals often changes a share by 10 to 60% of itself, and typically moves a centre by 0.1 eV, or by 0.3 for an early metal's d and 0.7 for a metal's p."}, "notes": ["Our DFT code projects the states on free atoms' orbitals, made orthogonal by Löwdin's method, and our own script averages over energy, so counts and shares are approximate.", "A shell's centre is the mean energy of the middle 80% of its filled states, over all its element's atoms, and its marks are the means around their 10% and 90% points. Its count includes its share of the bonds, so a formally empty shell has one too.", "In our tests against measurement (in arXiv:1505.05245 and arXiv:2007.11150), r²SCAN put the d states of Zn and Cd 1.6 to 3.2 eV too high.", "Energies are from the Fermi level, and states are counted down to −17 eV. A shell may have gaps between its marks, so its centre is a mean and needn't be a level. Weight in a distant band can pull a mark far out, and the centre too.", "Densities of states are of both spins, and are converged to about 5%, except beside narrow peaks and in dips. Those at the Fermi level are averaged over about 0.1 eV, so beside a steep edge they take in its tail.", "The rest of the states lies in shells that aren't named, such as most elements' outer s, or in no orbital, as between the atoms. Most metals' empty p shells aren't projected on, so their neighbours' counts and shares take in part of that weight.", "These states are calculated without spin–orbit coupling, which would split Hf 5d and In 5p."], "values": {"filled_shells": {"Hf 5d": {"electrons_per_atom": 3.3, "centre_eV": -1.82, "lower_mark_eV": -5.3, "upper_mark_eV": -0.3}, "Zn 3d": {"electrons_per_atom": 9.9, "centre_eV": -7.3, "lower_mark_eV": -7.5, "upper_mark_eV": -7.1}, "In 5s": {"electrons_per_atom": 1.0, "centre_eV": -6.4, "lower_mark_eV": -9.0, "upper_mark_eV": -3.0}, "In 5p": {"electrons_per_atom": 2.3, "centre_eV": -3.2, "lower_mark_eV": -7.2, "upper_mark_eV": -0.9}}, "states_at_the_fermi_level_per_eV_per_atom": 0.54, "mean_states_per_eV_per_atom_in_ranges_from_the_fermi_level": {"−1.5 to 0 eV": 0.71, "−0.3 to 0 eV": 0.65, "0 to 0.3 eV": 0.55, "0 to 1.5 eV": 0.49}, "shares_at_the_fermi_level_percent": {"Hf 5d": 81, "In 5p": 8, "Zn 3d": 1, "the rest": 10}, "states_at_the_fermi_level_per_eV_per_atom_of_its_element": {"Hf 5d": 0.88, "Zn 3d": 0.02, "In 5s": 0.007, "In 5p": 0.14}}, "structure": {"cell": {"a": 3.08, "c": 12.725}, "sites": [["Hf", "1a", 0, 0, 0], ["Hf", "2g", 0, 0, 0.3532], ["Zn", "1d", 0.5, 0.5, 0.5], ["In", "2h", 0.5, 0.5, 0.1754]], "relaxed_in": "r²SCAN", "starting_structure": "a calculated one from the Alexandria database"}, "ground_state": {"method": "r²SCAN", "program": "our DFT code", "energy_above_hull_meV_per_atom": 30, "magnetic_order": "none"}, "notes_on_the_results": {"notes": ["Within 1.5 eV of the Fermi level the density of states, per eV and atom and averaged over about 0.1 eV, is highest (0.91) at −0.75 eV. It stays above half of that from −2.88 to +0.68 eV, which reaches beyond those 1.5 eV. Within 1.5 eV of the Fermi level it is lowest (0.34) at +0.90 eV."]}, "run_times": {"this_property": ["Our DFT code, r²SCAN single point with density of states (6 atoms, 432 k-points, 2,646-point k-mesh for the density of states): 39 s on 4 vCPUs (AMD EPYC)."]}}